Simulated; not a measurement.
{"molecule": "TaF4(NH2)", "what": "How amidotetrafluorotantalum ionises, takes up an electron and breaks into ions, in the gas", "formula": "H2F4NTa", "ligands": {"NH2": "amido"}, "about": "Each species is calculated as one molecule in vacuum, in its lowest form found. Molecules are chosen to fill series, and some have never been made.", "series": ["The ions of MF4(NH2), in the gas", "The ions of TaF4X, in the gas", "The ions of TaFₙ(NH2), in the gas", "The ions of TaF₅₋ₙ(NH2)ₙ, in the gas", "Ions by the loss of F from MF4(NH2), in the gas", "Ions by the loss of F from TaF4X, in the gas", "Ions by the loss of F from TaFₙ(NH2), in the gas", "Ions by the loss of NH2 from MF4(NH2), in the gas", "Ions by the loss of X from TaF4X, in the gas", "Ions by the loss of NH2 from TaFₙ(NH2), in the gas"], "method": {"program": "PySCF 2.15.1, with density fitting. Our own code converges most of its orbitals, by direct minimisation, moves the atoms, and does some of its sums in a faster order.", "structures": "Relaxed in ωB97X-D3(BJ) and def2-TZVP (def2-SVP on C and H past 12 atoms), with core potentials beyond Kr, and with diffuse s and p functions for an anion. Differences of its forces gave the harmonic vibrations. Hirshfeld's charges and spins rest on spherical, spin-restricted Hartree–Fock atoms in their ground configurations, with fractional fillings.", "search": "A neutral's shapes, conformers and spins were searched with the learned potential OrbMol-v2, and then with DFT. Each ion was relaxed in its likely spins, first in def2-SVP, from the neutral's structure, from forms that the potential proposed and, with up to 8 atoms, from stretched and bent ones. It's the lowest form that any start reached, even if its bonds changed. Other isomers weren't searched for, and may lie lower.", "energies": "Differences of single points on those structures, with all electrons and scalar relativity (X2C), in x2c-TZVPPall with diffuse s, p and d functions (on H, x2c-TZVPall with a diffuse s). Each electronic state is the lowest found in ωB97X-D3(BJ), and the other methods start from it. Open shells are unrestricted, and so is a singlet where that was found to lower it. The main method is ωB97M-V, whose VV10 term is added after convergence, and B2GP-PLYP is a double hybrid. Each species has the spin that is lowest in ωB97M-V, unless all three other functionals put another lower. PBE0, and r²SCAN more so, tend to spread a hole or an extra electron too widely, which makes such ions too stable. An anion counts only if it holds its electron, in ωB97M-V and at its own structure, since the energy of one that doesn't depends on the basis.", "CCSD(T)": "On BHandHLYP's determinant of the same state, in x2c-QZVPPall with diffuse s to f functions (on H, x2c-TZVPPall with diffuse s and p). The empty orbitals are cut to the natural ones with fillings over about 10⁻⁴, and MP2 adds the rest. The valence is correlated, with the outer core of groups 1 to 12 and the filled d shell of groups 13 and 14. It isn't extrapolated to a complete basis.", "shared_terms": "Every method's value includes the same spin–orbit shift, from two-component X2C with Boettger's screening, in a split-valence basis, with 30% exact and 70% non-collinear Slater exchange, whose spin part is scaled where a transition metal's spin would otherwise change. In tests that scaling itself lowered a state by up to 0.14 eV (2% of an ionisation energy), and which states had it isn't recorded. The shift can also miss much of a degenerate level's lowering, which matters most in small radicals of heavy metals. Adiabatic values and thresholds are for 0 K, with the same unscaled zero-point energies. Vertical ones have none. An affinity is positive where the anion lies below the neutral.", "neutrals_whose_search_was_refined_in_PBE0-D3(BJ)_in_dft": ["TaF4(NH2)", "TaF3(NH2)", "TaF4", "NH2"]}, "checks_against_measurements": ["On 24 measured vertical ionisation energies of transition metals' compounds (d⁰ and d¹⁰ halides and oxides, metallocenes and two carbonyls), ωB97M-V is off by a mean of 0.22 eV (2.3%), which passes the limit of 5% that was set beforehand, as do its trends. It had no case like this one, so this counts as unchecked.", "On 23 measured adiabatic ionisation energies of transition metals' compounds (small oxides, carbonyls, Cp compounds and three monofluorides), ωB97M-V is off by a mean of 0.22 eV (2.9%), which passes the limit of 5% that was set beforehand, as do its trends. It had no case like this one, so this counts as unchecked.", "On 36 measured adiabatic electron affinities of transition metals' compounds (mostly oxides and carbonyls, with only two halides), ωB97M-V is off by a mean of 0.20 eV (9.8%), which passes the limit of 12% that was set beforehand, as do its trends. It had no case like this one, so this counts as unchecked.", "On 14 measured vertical detachment energies (two thirds of them of metal halides' closed-shell anions), ωB97M-V is off by a mean of 0.13 eV (2.7%), but that is too few to judge. It gave no value for 1 more. Its mean signed error is -2.0%, and its largest is 0.22 eV. Its differences between related molecules are 17% off, and 5 of the 5 that are clearly not zero have the right sign. The other methods' mean errors are PBE0-D3(BJ) 11.1% on 14, r²SCAN-D4 15.0% on 14, B2GP-PLYP-D3(BJ) 5.4% on 14, CCSD(T) 1.2% on 14.", "On 16 measured thresholds of dissociative ionisation (of halomethanes, three hydrides and three carbonyls), ωB97M-V is off by a mean of 0.25 eV (2.1%), which passes the limit of 3% that was set beforehand, as do its trends. It had no case like this one, so this counts as unchecked.", "Vertical affinities and the other thresholds have no check of their own."], "check_of_the_search": "120 of these molecules, of up to 25 atoms, were drawn at random and calculated again from other starts, with twice the search. Of 63 main-group ones, 59 kept their ionisation energies and adiabatic affinity within 0.05 eV (about 0.5% of an ionisation energy), and in 1 a value changed by over 0.2 eV or only one search found the ion. Of 57 with a transition metal, 54 kept their ionisation energies and adiabatic affinity within 0.05 eV (about 0.5% of an ionisation energy), and in none a value changed by over 0.2 eV or only one search found the ion.", "check_in_a_second_code": "Psi4 1.11 repeated ωB97M-V's single points for 56 small molecules drawn at random, from its own first guess and with no search for the electronic state. Of 99 adiabatic ionisation energies and affinities, 88 agree within 0.02 eV (about 0.2% of an ionisation energy, or 1% of an affinity), and 9 differ by over 0.1 eV. In 8 of those Psi4's total energies are the higher, as they would be if it stopped in a higher state. The median difference is 0.3 meV. ", "ionisation": {"vertical_ionisation_energy": {"eV": {"ωB97M-V": 11.34, "PBE0-D3(BJ)": 11.2, "r²SCAN-D4": 11.05, "B2GP-PLYP-D3(BJ)": 11.31, "CCSD(T)": 11.39}, "agreement": "They agree on its sign, and span 0.34 eV (3% of ωB97M-V's).", "of_which_eV": {"spin–orbit": 0.0}}, "adiabatic_ionisation_energy": {"eV": {"ωB97M-V": 10.02, "PBE0-D3(BJ)": 9.91, "r²SCAN-D4": 9.82, "B2GP-PLYP-D3(BJ)": 9.99, "CCSD(T)": 10.04}, "agreement": "They agree on its sign, and span 0.22 eV (2% of ωB97M-V's).", "of_which_eV": {"zero-point": -0.04, "spin–orbit": -0.01}}, "the_ion's_relaxation_from_the_neutral's_structure_in_ωB97M-V_eV": -1.27, "the_orbital_that_is_emptied_in_ωB97M-V": {"percent_on": {"N 2p": 84, "Ta 5d": 8, "F 2p": 6}, "rms_radius_Å": 1.3, "without_that_electron_it_is_a": "doublet"}}, "attachment": {"vertical_electron_affinity": {"eV": {"ωB97M-V": 0.29, "PBE0-D3(BJ)": 0.32, "r²SCAN-D4": 0.3, "B2GP-PLYP-D3(BJ)": 0.16, "CCSD(T)": 0.21}, "agreement": "They agree on its sign, and span 0.16 eV (55% of ωB97M-V's).", "of_which_eV": {"spin–orbit": 0.04}}, "adiabatic_electron_affinity": {"eV": {"ωB97M-V": 0.81, "PBE0-D3(BJ)": 0.67, "r²SCAN-D4": 0.5, "B2GP-PLYP-D3(BJ)": 0.69, "CCSD(T)": 0.77}, "agreement": "They agree on its sign, and span 0.31 eV (38% of ωB97M-V's).", "of_which_eV": {"zero-point": 0.07, "spin–orbit": 0.0}}, "anion's_vertical_detachment_energy": {"eV": {"ωB97M-V": 1.48, "PBE0-D3(BJ)": 1.37, "r²SCAN-D4": 1.15, "B2GP-PLYP-D3(BJ)": 1.32, "CCSD(T)": 1.38}, "agreement": "They agree on its sign, and span 0.33 eV (22% of ωB97M-V's).", "of_which_eV": {"spin–orbit": 0.04}}, "the_ion's_relaxation_from_the_neutral's_structure_in_ωB97M-V_eV": -0.49, "the_extra_electron's_orbital_in_the_relaxed_anion_in_ωB97M-V": {"percent_on": {"Ta 5d": 72, "F 2p": 14, "H 1s": 5, "beyond the free atoms' filled and partly filled shells": 8}, "rms_radius_Å": 1.4, "without_that_electron_it_is_a": "singlet"}}, "breaking": {"a_threshold_is": "The least energy that an electron has to bring, for two parts at rest in their lowest forms. An ion can appear later than that, since no barrier or rate of breaking is calculated, and attachment happens only at the molecule's resonances, which aren't calculated either. A negative threshold means that the step gives out energy. To break a bond into neutrals or an ion pair, an electron usually has to excite the molecule first, which can take several eV more than the energy given. Only the breaks that are listed were calculated, and another, such as one within a ligand or the loss of H2 or HX, may need less.", "breaks": [{"parts": [{"species": "TaF3(NH2)", "name": "amidotrifluorotantalum", "spins": {"TaF3(NH2)": "doublet", "TaF3(NH2)⁺": "singlet", "TaF3(NH2)⁻": "singlet"}, "in_ωB97M-V_eV": {"adiabatic ionisation energy": 6.8, "adiabatic electron affinity": 1.47}}, {"species": "F", "name": "fluorine atom", "spins": {"F": "doublet", "F⁺": "triplet", "F⁻": "singlet"}, "in_ωB97M-V_eV": {"adiabatic ionisation energy": 17.43, "adiabatic electron affinity": 3.34}}], "thresholds": [{"bond dissociation energy at 0 K": "TaF4(NH2) → TaF3(NH2) + F", "eV": {"ωB97M-V": 6.22, "PBE0-D3(BJ)": 6.1, "r²SCAN-D4": 6.33, "B2GP-PLYP-D3(BJ)": 6.29, "CCSD(T)": 6.29}, "agreement": "They agree on its sign, and span 0.23 eV (4% of ωB97M-V's).", "of_which_eV": {"zero-point": -0.11, "spin–orbit": -0.01}}, {"dissociative ionisation": "e⁻ + TaF4(NH2) → TaF3(NH2)⁺ + F + 2 e⁻", "eV": {"ωB97M-V": 13.02, "PBE0-D3(BJ)": 12.85, "r²SCAN-D4": 13.01, "B2GP-PLYP-D3(BJ)": 13.01, "CCSD(T)": 13.06}, "agreement": "They agree on its sign, and span 0.21 eV (2% of ωB97M-V's).", "of_which_eV": {"zero-point": -0.08, "spin–orbit": -0.03}, "dissociation_energy_of_TaF4(NH2)⁺_into_these_in_ωB97M-V_eV": 3.0}, {"dissociative ionisation": "e⁻ + TaF4(NH2) → TaF3(NH2) + F⁺ + 2 e⁻", "eV": {"ωB97M-V": 23.65, "PBE0-D3(BJ)": 23.53, "r²SCAN-D4": 23.86, "B2GP-PLYP-D3(BJ)": 23.66, "CCSD(T)": 23.61}, "agreement": "They agree on its sign, and span 0.33 eV (1% of ωB97M-V's).", "of_which_eV": {"zero-point": -0.11, "spin–orbit": -0.01}, "dissociation_energy_of_TaF4(NH2)⁺_into_these_in_ωB97M-V_eV": 13.63}, {"dissociative attachment": "e⁻ + TaF4(NH2) → TaF3(NH2)⁻ + F", "eV": {"ωB97M-V": 4.75, "PBE0-D3(BJ)": 4.86, "r²SCAN-D4": 5.13, "B2GP-PLYP-D3(BJ)": 4.82, "CCSD(T)": 4.68}, "agreement": "They agree on its sign, and span 0.45 eV (9% of ωB97M-V's).", "of_which_eV": {"zero-point": -0.12, "spin–orbit": 0.02}, "dissociation_energy_of_TaF4(NH2)⁻_into_these_in_ωB97M-V_eV": 5.55}, {"dissociative attachment": "e⁻ + TaF4(NH2) → TaF3(NH2) + F⁻", "eV": {"ωB97M-V": 2.89, "PBE0-D3(BJ)": 2.88, "r²SCAN-D4": 3.04, "B2GP-PLYP-D3(BJ)": 2.93, "CCSD(T)": 2.95}, "agreement": "They agree on its sign, and span 0.16 eV (6% of ωB97M-V's).", "of_which_eV": {"zero-point": -0.11, "spin–orbit": -0.01}, "dissociation_energy_of_TaF4(NH2)⁻_into_these_in_ωB97M-V_eV": 3.69}, {"ion pair": "e⁻ + TaF4(NH2) → TaF3(NH2)⁺ + F⁻ + e⁻", "eV": {"ωB97M-V": 9.69, "PBE0-D3(BJ)": 9.63, "r²SCAN-D4": 9.73, "B2GP-PLYP-D3(BJ)": 9.65, "CCSD(T)": 9.72}, "agreement": "They agree on its sign, and span 0.10 eV (1% of ωB97M-V's).", "of_which_eV": {"zero-point": -0.08, "spin–orbit": -0.03}}]}, {"parts": [{"species": "TaF4", "name": "tantalum tetrafluoride", "spins": {"TaF4": "doublet"}, "notes": ["Its ions weren't calculated here."]}, {"species": "NH2", "name": "amino radical", "spins": {"NH2": "doublet", "NH2⁺": "triplet", "NH2⁻": "singlet"}, "in_ωB97M-V_eV": {"adiabatic ionisation energy": 11.11, "adiabatic electron affinity": 0.67}}], "thresholds": [{"bond dissociation energy at 0 K": "TaF4(NH2) → TaF4 + NH2", "eV": {"ωB97M-V": 4.21, "PBE0-D3(BJ)": 4.13, "r²SCAN-D4": 4.13, "B2GP-PLYP-D3(BJ)": 4.27, "CCSD(T)": 4.23}, "agreement": "They agree on its sign, and span 0.14 eV (3% of ωB97M-V's).", "of_which_eV": {"zero-point": -0.21, "spin–orbit": 0.01}}, {"dissociative ionisation": "e⁻ + TaF4(NH2) → TaF4 + NH2⁺ + 2 e⁻", "eV": {"ωB97M-V": 15.32, "PBE0-D3(BJ)": 15.23, "r²SCAN-D4": 15.21, "B2GP-PLYP-D3(BJ)": 15.35, "CCSD(T)": 15.35}, "agreement": "They agree on its sign, and span 0.14 eV (1% of ωB97M-V's).", "of_which_eV": {"zero-point": -0.27, "spin–orbit": 0.01}, "dissociation_energy_of_TaF4(NH2)⁺_into_these_in_ωB97M-V_eV": 5.29}, {"dissociative attachment": "e⁻ + TaF4(NH2) → TaF4 + NH2⁻", "eV": {"ωB97M-V": 3.54, "PBE0-D3(BJ)": 3.59, "r²SCAN-D4": 3.6, "B2GP-PLYP-D3(BJ)": 3.62, "CCSD(T)": 3.5}, "agreement": "They agree on its sign, and span 0.12 eV (3% of ωB97M-V's).", "of_which_eV": {"zero-point": -0.22, "spin–orbit": 0.01}, "dissociation_energy_of_TaF4(NH2)⁻_into_these_in_ωB97M-V_eV": 4.34}]}], "notes": ["Some or all of the channels that give an ion of TaF4 are missing here, and they may need much less than those given."]}, "structures": [{"species": "TaF4(NH2)", "spin": "singlet", "in_ωB97X-D3(BJ)": {"parts": [{"part": "Ta", "count": 1, "Hirshfeld_charge_e": 0.95}, {"part": "F", "count": 2, "distances_Å": {"Ta–F": 1.869}, "Hirshfeld_charge_e": -0.22}, {"part": "F", "count": 2, "distances_Å": {"Ta–F": 1.885}, "Hirshfeld_charge_e": -0.23}, {"part": "NH2", "count": 1, "distances_Å": {"Ta–N": 1.951}, "Hirshfeld_charge_e": -0.05}], "angles_degrees": {"F–Ta–F": [91, 92, 122, 174], "F–Ta–N": [87, 119]}, "zero_point_energy_eV": 0.949, "harmonic_wavenumbers_cm⁻¹": "123 124 203 210 216 246 277 473 499 637 638 684 689 708 744 1548 3596 3702", "atoms_Å": "Ta 0.000 0.000 0.000; F 1.676 -0.723 -0.403; F -0.875 -1.347 -0.987; F -0.941 -0.458 1.548; F 0.788 1.483 0.858; N -0.794 1.276 -1.243; H -1.392 1.007 -2.010; H -0.651 2.273 -1.184"}}, {"species": "TaF4(NH2)⁺", "spin": "doublet", "⟨S²⟩_in_ωB97M-V": 0.75, "starts_relaxed": {"by the learned potential": 23, "by DFT": 8}, "in_ωB97X-D3(BJ)": {"parts": [{"part": "Ta", "count": 1, "Hirshfeld_charge_e": 1.17, "Hirshfeld_spin": 0.03}, {"part": "F", "count": 4, "distances_Å": {"Ta–F": 1.824}, "Hirshfeld_charge_e": -0.13, "Hirshfeld_spin": 0.02}, {"part": "NH2", "count": 1, "distances_Å": {"Ta–N": 2.302}, "Hirshfeld_charge_e": 0.37, "Hirshfeld_spin": 0.95}], "angles_degrees": {"F–Ta–F": [99, 117, 119], "F–Ta–N": [81, 82, 179]}, "zero_point_energy_eV": 0.908, "harmonic_wavenumbers_cm⁻¹": "70 111 130 189 192 225 231 237 389 613 691 746 755 759 778 1559 3446 3535", "atoms_Å": "Ta 0.000 0.000 0.000; F 1.729 0.150 -0.560; F -1.099 -1.098 -0.959; F 0.255 -1.072 1.450; F -0.720 1.446 0.850; N -0.365 1.348 -1.830; H -0.672 1.024 -2.752; H -0.248 2.366 -1.850"}}, {"species": "TaF4(NH2)⁻", "spin": "doublet", "⟨S²⟩_in_ωB97M-V": 0.75, "starts_relaxed": {"by the learned potential": 23, "by DFT": 8}, "in_ωB97X-D3(BJ)": {"parts": [{"part": "Ta", "count": 1, "Hirshfeld_charge_e": 0.58, "Hirshfeld_spin": 0.8}, {"part": "F", "count": 2, "distances_Å": {"Ta–F": 1.928}, "Hirshfeld_charge_e": -0.3, "Hirshfeld_spin": 0.01}, {"part": "F", "count": 2, "distances_Å": {"Ta–F": 2.007}, "Hirshfeld_charge_e": -0.37, "Hirshfeld_spin": 0.06}, {"part": "NH2", "count": 1, "distances_Å": {"Ta–N": 1.991}, "Hirshfeld_charge_e": -0.22, "Hirshfeld_spin": 0.06}], "angles_degrees": {"F–Ta–F": [90, 134, 180], "F–Ta–N": [89, 91, 113]}, "zero_point_energy_eV": 0.884, "harmonic_wavenumbers_cm⁻¹": "23 131 133 182 192 208 220 438 499 511 513 568 595 650 677 1557 3538 3623", "atoms_Å": "Ta 0.000 0.000 0.000; F 1.727 -0.644 -0.566; F -0.872 -1.553 -0.924; F -1.110 -0.310 1.546; F 0.877 1.549 0.929; N -0.813 1.277 -1.293; H -1.417 1.009 -2.058; H -0.671 2.278 -1.262"}}], "run_times": ["ωB97X-D3(BJ) relaxations of a neutral species, with its vibrations, and its single points in four functionals and with spin–orbit coupling, and its ions at that structure, its Hartree–Fock orbitals and its dipole in small fields, in PySCF, 2 runs (7 to 8 atoms): 482 to 634 s each on 8 vCPUs (AMD EPYC, Intel Xeon).", "CCSD(T) in a quadruple-zeta basis, in PySCF, 6 runs (8 atoms): 381 to 2,471 s each on 32 vCPUs (AMD EPYC, Intel Xeon).", "search over the ions' shapes, conformers and spins, with the learned potential OrbMol-v2, 3 runs (3 to 8 atoms): 16 to 48 s each on 4 vCPUs (AMD EPYC).", "ωB97X-D3(BJ) relaxations of a cation, with its vibrations, and its single points in four functionals and with spin–orbit coupling, in PySCF, 2 runs (7 to 8 atoms): 384 to 1,305 s each on 8 vCPUs (AMD EPYC).", "ωB97X-D3(BJ) relaxations of an anion, with its vibrations, and its single points in four functionals and with spin–orbit coupling, in PySCF, 2 runs (7 to 8 atoms): 629 to 911 s each on 8 vCPUs (AMD EPYC).", "CCSD(T) in a quadruple-zeta basis, in PySCF, 7 runs (5 to 7 atoms): 180 to 1,158 s each on 16 vCPUs (AMD EPYC).", "ωB97X-D3(BJ) relaxations of a neutral species, with its vibrations, and its single points in four functionals and with spin–orbit coupling, and its ions at that structure, its Hartree–Fock orbitals and its dipole in small fields, in PySCF, 2 runs (1 to 3 atoms): 14 to 36 s each on 4 vCPUs (AMD EPYC).", "CCSD(T) in a quadruple-zeta basis, in PySCF, 6 runs (1 to 3 atoms): 7 to 10 s each on 4 vCPUs (AMD EPYC).", "ωB97X-D3(BJ) relaxations of a cation, with its vibrations, and its single points in four functionals and with spin–orbit coupling, in PySCF, 2 runs (1 to 3 atoms): 10 to 22 s each on 4 vCPUs (AMD EPYC).", "ωB97X-D3(BJ) relaxations of an anion, with its vibrations, and its single points in four functionals and with spin–orbit coupling, in PySCF, 2 runs (1 to 3 atoms): 13 to 26 s each on 4 vCPUs (AMD EPYC).", "ωB97X-D3(BJ) relaxations of a neutral species, with its vibrations, and its single points in four functionals and with spin–orbit coupling, in PySCF (5 atoms): 269 s on 4 vCPUs (AMD EPYC)."]}